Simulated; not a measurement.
{"formula": "ScIn2", "space_group": "Cmmm", "property": "orbital make-up of the electronic states", "method": {"name": "r²SCAN, with Löwdin's projections of the states", "program": "our DFT code", "known_error": "In our tests on 61 crystals, our DFT code and VASP agreed within 0.05 eV on a centre and 1 point on a share nine times in ten, but another choice of orbitals often changes a share by 10 to 60% of itself, and typically moves a centre by 0.1 eV, or by 0.3 for an early metal's d and 0.7 for a metal's p."}, "notes": ["Our DFT code projects the states on free atoms' orbitals, made orthogonal by Löwdin's method, and our own script averages over energy, so counts and shares are approximate.", "A shell's centre is the mean energy of the middle 80% of its filled states, over all its element's atoms, and its marks are the means around their 10% and 90% points. Its count includes its share of the bonds, so a formally empty shell has one too.", "Energies are from the Fermi level, and states are counted down to −17 eV. A shell may have gaps between its marks, so its centre is a mean and needn't be a level. Weight in a distant band can pull a mark far out, and the centre too.", "Densities of states are of both spins, and are converged to about 5%, except beside narrow peaks and in dips. Those at the Fermi level are averaged over about 0.1 eV, so beside a steep edge they take in its tail.", "The rest of the states lies in shells that aren't named, such as most elements' outer s, or in no orbital, as between the atoms. Most metals' empty p shells aren't projected on, so their neighbours' counts and shares take in part of that weight.", "The d shell of Sc is wide enough to take in part of the neighbours' states, so its weight in the filled states and at the Fermi level can be too high.", "These states are calculated without spin–orbit coupling, which would split In 5p."], "caution": "The crystal's structure or ground state is in some doubt; see the notes after the results.", "structure": {"cell": {"a": 4.44, "b": 13.654, "c": 4.467}, "sites": [["Sc", "4i", 0, 0.3437, 0], ["In", "2a", 0, 0, 0], ["In", "2c", 0.5, 0, 0.5], ["In", "4j", 0, 0.1763, 0.5]], "relaxed_in": "r²SCAN", "starting_structure": "a calculated one from the Materials Project"}, "values": {"filled_shells": {"Sc 3d": {"electrons_per_atom": 1.9, "centre_eV": -1.5, "lower_mark_eV": -4.9, "upper_mark_eV": -0.2}, "In 5s": {"electrons_per_atom": 1.1, "centre_eV": -5.65, "lower_mark_eV": -8.7, "upper_mark_eV": -1.9}, "In 5p": {"electrons_per_atom": 2.2, "centre_eV": -3.08, "lower_mark_eV": -7.3, "upper_mark_eV": -0.7}}, "states_at_the_fermi_level_per_eV_per_atom": 0.45, "mean_states_per_eV_per_atom_in_ranges_from_the_fermi_level": {"−1.5 to 0 eV": 0.57, "−0.3 to 0 eV": 0.46, "0 to 0.3 eV": 0.49, "0 to 1.5 eV": 0.54}, "shares_at_the_fermi_level_percent": {"Sc 3d": 57, "In 5p": 31, "In 5s": 8, "the rest": 4}, "states_at_the_fermi_level_per_eV_per_atom_of_its_element": {"Sc 3d": 0.77, "In 5s": 0.054, "In 5p": 0.21}}, "ground_state": {"method": "r²SCAN", "program": "our DFT code", "energy_above_hull_meV_per_atom": 0, "magnetic_order": "none"}, "notes_on_the_results": {"notes": ["Within 1.5 eV of the Fermi level the density of states, per eV and atom and averaged over about 0.1 eV, is highest (0.83) at the upper end of that range. Within 1.5 eV of the Fermi level it is lowest (0.36) at +0.90 eV.", "The remaining notes are on the crystal's structure and ground state.", "Learned potentials relaxed some other structures of this formula and put them higher, and DFT didn't calculate them, so one may still be lower."]}, "run_times": {"this_property": ["Our DFT code, r²SCAN single point with density of states (6 atoms, 648 k-points, 3,840-point k-mesh for the density of states): 20 s on 16 vCPUs (AMD EPYC)."]}}